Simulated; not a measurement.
{"formula": "Co4Ni", "space_group": "Immm", "property": "Bader charges", "method": {"name": "r²SCAN, with Bader's analysis of the density", "program": "our DFT code", "known_error": "In our tests on over 100 crystals, our DFT code's and VASP's mean charges of an element differed by 0.01 e in the median, and by about 0.3 e at most, in perchlorates, where our DFT code's match a calculation with all the electrons."}, "notes": ["Sites are numbered by element in the order of the structure's list, and are given only where an element's atoms differ by 0.05 e or more.", "A Bader charge is not an oxidation state: in a salt it's usually smaller, and in an alloy it also counts how the atoms share the space.", "Our own script averages the atoms' charges, and gives any maximum of the density on a bond between two like atoms of a non-metal or metalloid to those atoms.", "Electrons between the atoms, as in an electride, count as an atom's unless the density has a maximum there.", "The remaining notes are on the crystal's structure and ground state.", "r²SCAN puts the magnetic metals Cr, Fe and Co too low in energy beside many of their compounds, so one that has been made can seem unstable, most of all where that element is among its competing phases.", "r²SCAN can give a metal moments that are too large, or that the real one lacks, and can choose the wrong order."], "structure": {"cell": {"a": 2.469, "b": 3.503, "c": 12.396}, "sites": [["Co", "4i", 0, 0, 0.1997], ["Co", "4i", 0, 0, 0.3988], ["Ni", "2a", 0, 0, 0]], "relaxed_in": "r²SCAN", "starting_structure": "a calculated one from the Alexandria database"}, "values": {"mean_charges_e": {"Co": 0.04, "Ni": -0.17}, "charges_of_unlike_sites_e": {"Co1": 0.01, "Co2": 0.07}, "mean_basin_volumes_Å3": {"Co": 10.7, "Ni": 10.9}}, "ground_state": {"method": "r²SCAN", "program": "our DFT code", "energy_above_hull_meV_per_atom": 28, "magnetic_order": "ferromagnetic"}, "run_times": {"this_property": ["Our DFT code, r²SCAN single point with Bader charges (5 atoms, 1,620 k-points, spin-polarised): 1.7 min on 4 vCPUs (AMD EPYC)."]}}